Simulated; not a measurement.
{"formula": "Au8AlGe2", "space_group": "Immm", "property": "plasma frequency and Fermi velocity", "method": {"name": "r²SCAN", "program": "The DFT code and BoltzTraP2 26.3.1", "known_error": "In our tests on 28 metals, its plasma frequencies missed the measured ones by 13% in the median and were mostly too high, most of all in the magnets Fe and FeSn, at 1.7 and 2.6 times the measured."}, "notes": ["BoltzTraP2 interpolated the bands from 3278 irreducible k-points. The sums over the Fermi surface are at 300 K, without spin–orbit coupling. The plasma frequency is Drude's, unscreened. All electrons are taken to have one mean free path λ, which isn't calculated. Correlations that make electrons heavier are left out."], "values": {"plasma_frequency_eV": 5.03, "rms_fermi_velocity_1e5_m_per_s": 7.91, "resistivity_times_mean_free_path_1e-16_ohm_m2": 16.3, "lowest_plasma_frequency_eV": 4.18, "highest_plasma_frequency_eV": 5.82, "resistivity_times_mean_free_path_along_best_axis_1e-16_ohm_m2": 12.3, "resistivity_times_mean_free_path_along_worst_axis_1e-16_ohm_m2": 22.5}, "structure": {"cell": {"a": 3.596, "b": 8.495, "c": 13.059}, "sites": [["Au", "4g", 0, 0.2299, 0], ["Au", "4i", 0, 0, 0.156], ["Au", "8l", 0, 0.2035, 0.3278], ["Al", "2b", 0, 0.5, 0.5], ["Ge", "4j", 0.5, 0, 0.3902]], "relaxed_in": "r²SCAN", "starting_structure": "a calculated one from the Alexandria database"}, "ground_state": {"method": "r²SCAN", "program": "dft", "energy_above_hull_meV_per_atom": 102, "magnetic_order": "none"}, "notes_on_the_results": {"notes": ["The plasma frequency is 5.82 eV along a, 4.96 along b and 4.18 along c, with a root mean square of 5.03. On their own k-mesh, these sums have 0.28 states per eV and atom at the Fermi level.", "The resistivity times λ is 12.3 × 10⁻¹⁶ Ω m² along a, 17.4 along b and 22.5 along c, with a harmonic mean of 16.3."]}, "run_times": {"this_property": ["r²SCAN single point with band energies, 13 runs (11 atoms, 225 k-points): from 11 s (bands at 78 k-points) to 32 s (bands at 819 k-points) on 16 vCPUs (AMD EPYC), summing to 5.2 min.", "BoltzTraP2, band interpolation and Boltzmann transport, 4 runs (11 atoms, 5 bands): from 7 s (78 irreducible k-points) to 15 s (1,272 irreducible k-points) on 4 vCPUs (AMD EPYC), summing to 44 s.", "BoltzTraP2, band interpolation and Boltzmann transport (11 atoms, 5 bands, 3,278 irreducible k-points): 47 s on 32 vCPUs (AMD EPYC).", "Together these used 1.8 vCPU-hours."]}}